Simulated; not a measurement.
{"formula": "TbVO4", "space_group": "I4_1/amd", "property": "the elastic constants, and the bulk, shear and Young's moduli", "method": {"name": "small strains, starting from the crystal as relaxed in r²SCAN", "program": "VASP 6.6.1", "run_in": "r²SCAN", "as_run": ["VASP strained the relaxed crystal, in r²SCAN."], "in_general": "The cell is strained slightly along each independent direction, its atoms are relaxed, and the elastic constants are read from the stresses, in the ground state's own method and magnetic order. The moduli are Hill's means for a dense polycrystal at 0 K. They say how a perfect crystal gives at first, and nothing of when it yields or breaks. Our DFT code, VASP or ABINIT gives the forces and stresses, and our own scripts fit the constants to them. Outside our DFT code they also relax the atoms, and they correct VASP's stress for its cutoff.", "caveats": ["Our PAW files hold the 4f electrons of Tb in the core, as those of a trivalent ion, so its 4f moments and levels are left out unless a method treats that shell by name."]}, "notes": ["VASP strained the relaxed crystal, in r²SCAN."], "caution": "Some of these results are doubtful; see the notes after them.", "structure": {"origin_choice": 2, "cell": {"a": 7.155, "c": 6.295}, "sites": [["Tb", "4a", 0, 0.75, 0.125], ["V", "4b", 0, 0.25, 0.375], ["O", "16h", 0, 0.0665, 0.2017]], "relaxed_in": "r²SCAN", "starting_structure": "a measured one from the Crystallography Open Database"}, "values": {"bulk_modulus_in_GPa": 142, "shear_modulus_in_GPa": 53, "Young's_modulus_in_GPa": 141}, "notes_on_the_results": {"notes": ["Elastic constants in GPa (atoms relaxed under strains of about 1%, x along a and y in the plane of a and b): C₁₁ = 256, C₁₂ = 50.1, C₁₃ = 90.7, C₃₃ = 326, C₄₄ = 48.7, C₆₆ = 17.2.", "A polycrystal, by Hill's mean: bulk modulus 142 GPa, shear modulus 52.7 GPa, Young's modulus 141 GPa, Poisson's ratio 0.34. The crystal is so anisotropic that the mean is only a rough guide, since Reuss's and Voigt's bounds put the shear modulus between 41.9 and 63.4 GPa."]}, "run_times": {"this_calculation": ["The learned potential PET-OMat, finite-difference Hessian to precondition DFT's relaxation, 4 runs (12 atoms): 9 to 10 s each on 4 vCPUs (AMD EPYC), summing to 38 s.", "VASP, r²SCAN relaxation in a fixed cell for the elastic constants, 4 runs (12 atoms, 5×5×5 k-mesh): from 4.0 min (3 steps) to 6.7 min (4 steps) on 16 vCPUs, summing to 20 min.", "Together these used 5.3 vCPU-hours."]}}